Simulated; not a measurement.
{"formula": "AlF3", "space_group": "Pm-3m", "property": "point defect", "of": {"defect": "F vacancy"}, "method": {"name": "DD-RSH-CAM supercell at one k-point, with the atoms held where r²SCAN left them after a search in PBEsol, and corrected for its size", "program": "VASP 6.6.1, with our DFT code for the band gap and the permittivities, and pydefect 0.10.1 for the correction", "known_error": "Seven anion vacancies' levels were 0.2 eV from measured ones on average."}, "notes": ["Charges from +1 to −1 were calculated, in a supercell of 64 atoms whose images lie 10.2 Å apart. There, at one mean-value k-point, away from Γ, VASP relaxed seven defect structures with PBEsol, and then, with r²SCAN, the best at each charge that the defect held. A relaxation stops, often at its first step in the second functional, once it is predicted to gain under 4 meV more in the first or 8 meV in the second, and that gain is counted. One that runs out of steps may have up to 50 meV left. The size correction (after Kumagai and Oba) uses a static permittivity of 4.6.", "In our tests on seven alkali halides, DD-RSH-CAM's gap was within 0.45 eV of the measured one in five, and 0.8 and 1.3 eV too wide in the two fluorides. So this gap may be too wide, and levels may lie nearer one edge or both than is given.", "The remaining notes are on the crystal's structure and ground state.", "A real form can lie above another if it is made at high pressure or temperature. DFT can also misrank two forms, as r²SCAN puts rutile above anatase, and hcp Co above bcc.", "The gap of a halide in r²SCAN is typically 25 to 35% too narrow, by our tests."], "caution": "Some of these results are doubtful; see the notes after them.", "values": {"host_band_gap_eV": 15.31, "stable_charges": [1, 0, -1], "transition_levels": [{"charges": "+1/0", "above_valence_band_eV": 10.82, "below_conduction_band_eV": 4.49}, {"charges": "0/-1", "above_valence_band_eV": 11.32, "below_conduction_band_eV": 4.0}]}, "structure": {"cell": {"a": 3.596}, "sites": [["Al", "1a", 0, 0, 0], ["F", "3d", 0.5, 0, 0]], "relaxed_in": "r²SCAN", "starting_structure": "a calculated one from the Materials Project"}, "ground_state": {"method": "r²SCAN", "program": "our DFT code", "energy_above_hull_meV_per_atom": 10, "magnetic_order": "none"}, "notes_on_the_results": {"notes": ["The perfect crystal gains by a distortion that a defect or a carrier set off in another calculation, so it is probably unstable at 0 K, and these numbers are for the undistorted form.", "VASP then ran DD-RSH-CAM on three of the defect's structures and on the perfect cell, with the atoms held. Those are the states that were stable in r²SCAN or might become so, and the hybrid hasn't tested any other charge. The valence-band top is the perfect cell's highest level, moved by r²SCAN's step from its k-point to the true top, and the gap of 15.3 eV is DD-RSH-CAM's by our DFT code. DD-RSH-CAM's share of exact exchange falls from 100% at short range to 54% at long range, which is the inverse of the crystal's electronic permittivity, and is half way between at 0.3 Å.", "As the Fermi level rises through the gap, the defect's charge goes from +1 to 0, then −1. (+1/0) lies 10.82 eV above the valence-band top and 4.49 eV below the conduction-band bottom. (0/−1) lies 11.32 eV above the valence-band top and 4.00 eV below the conduction-band bottom.", "Counting from the valence-band top, the study from r²SCAN's energies, in HSE06's gap of 10.1 eV, has (+1/0) at 6.98 eV; (0/−1) at 7.70 eV. That puts (+1/0) 3.14 eV and (0/−1) 2.41 eV below HSE06's conduction-band bottom.", "At a charge of +1, its 2 nearest Al (at first 1.80 Å away) move about 0.2 Å outwards. At a charge of 0, with one unpaired electron and 63% of the atoms' spin on two Al, its 2 nearest Al (at first 1.80 Å away) move about 0.1 Å inwards. At a charge of −1, its 2 nearest Al (at first 1.80 Å away) move about 0.45 Å inwards.", "The remaining notes are on the crystal's structure and ground state.", "The crystal lies 10 meV per atom above another structure of this formula, a measured one (COD 1000467) in space group R-3c."]}, "run_times": {"this_property": ["Our DFT code, r²SCAN DFPT permittivity and Born charges with their ground state (4 atoms, 256 k-points, further k-points of its own for the field's response): 5 s on 4 vCPUs (AMD EPYC).", "Our DFT code, RPA@r²SCAN dielectric matrix at one q-point with its ground state (4 atoms, 3×3×3 k-mesh, 417 empty bands, 150 eV screening cutoff): 3 s on 4 vCPUs (AMD EPYC).", "Our DFT code, DD-RSH-CAM single point (4 atoms, 108 k-points): 4 s on 16 vCPUs (AMD EPYC).", "Our DFT code, DD-RSH-CAM's screened stand-in single point with band energies (4 atoms, 108 k-points, bands at 1 k-point): 6 s on 16 vCPUs (AMD EPYC).", "Our DFT code, r²SCAN single point (4 atoms, 256 k-points): 4 s on 4 vCPUs (AMD EPYC).", "Our DFT code, HSE06 single point with band energies (4 atoms, 108 k-points, bands at 1 k-point): 4 s on 16 vCPUs (AMD EPYC).", "Our DFT code, r²SCAN single point with band energies (4 atoms, 500 k-points, bands at 4 k-points): 4 s on 4 vCPUs (AMD EPYC).", "Our DFT code, r²SCAN DFPT Γ-point phonons, permittivity and Born charges with their ground state (4 atoms, 256 k-points, further k-points of its own for the field's response): 9 s on 4 vCPUs (AMD EPYC).", "pydefect, finite-size charge corrections, 8 runs: 2 to 3 s each on 4 vCPUs, summing to 18 s.", "Its runs, timed or not, include those on the perfect crystal, and the semilocal search for the defect's structures."]}}